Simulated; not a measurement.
{"formula": "Zr4N", "space_group": "Cmce", "property": "surface energy and work function", "of": {"face": "(0 0 1)", "terminations": ["Zr, with 2 Zr at 0.11 Å beneath it as cut", "N, with Zr at 1.21 Å beneath it as cut"]}, "method": {"name": "r²SCAN on a slab", "program": "dft", "known_error": "In our r²SCAN tests, work functions were 0.2 eV too low on average and up to 0.7 (37 faces of 16 crystals), and five elements' mean surface energies within 21% of measurement; compounds' are untested."}, "notes": ["The surface stress is rough: in our test on one face of a metal, it went from 0.8 to 1.9 N/m with the mesh and the thickness.", "The cut breaks 32.3 Zr–Zr (3.11 to 3.36 Å) and 8.1 Zr–N (2.24 to 2.27 Å) bonds per nm², for the two new faces together.", "The slab's two sides differ, so its energy and stress are their means, and any pair of numbers is in the order of the terminations.", "The slab is bare and stoichiometric. A learned potential (PET-OMat) chose its cut and starting positions, from which r²SCAN relaxed it, with its middle held. A reconstruction may have been missed, and no other thickness was tried."], "structure": {"cell": {"a": 6.465, "b": 11.485, "c": 5.259}, "sites": [["Zr", "8e", 0.25, 0.0726, 0.25], ["Zr", "8f", 0, 0.1668, 0.77], ["N", "4a", 0, 0, 0]], "relaxed_in": "r²SCAN", "starting_structure": "a calculated one from the Alexandria database", "slab": {"atoms": 30, "thickness_A": 15.8, "surface_cell": {"a": 6.46, "b": 6.59, "gamma": 60.6}}}, "values": {"mean_surface_energy_J_per_m2": 2.05, "work_function_eV": [4.29, 4.3], "mean_tensile_surface_stress_averaged_over_directions_N_per_m": 0.9, "outer_atoms_move_out_from_slab_middle_A": [{"Zr": -0.25}, {"N": -0.36}]}, "ground_state": {"method": "r²SCAN", "program": "dft", "energy_above_hull_meV_per_atom": 0, "magnetic_order": "none"}, "notes_on_the_results": {"notes": ["Another cut of this face gives 2.05 J/m²."]}, "run_times": {"this_property": ["The learned potential PET-OMat, first guess at the structure, which DFT may not use (10 atoms): 14 s on 4 vCPUs (AMD EPYC).", "The learned potential PET-OMat, screening and relaxations of candidate slabs, 3 runs (at most 112 atoms): from 30 s (1 face) to 6.9 min (12 faces) on 16 vCPUs (AMD EPYC), summing to 8.4 min.", "r²SCAN relaxation in a fixed cell (30 atoms, 42 k-points, cell with vacuum, 5 steps): 65 s on 4 vCPUs (Intel Xeon 6975P-C).", "r²SCAN relaxation in a fixed cell, 4 runs (cell with vacuum): from 45 s (30 atoms, 36 k-points, 5 steps) to 2.8 min (60 atoms, 25 k-points, 8 steps) on 16 vCPUs (AMD EPYC), summing to 7.5 min.", "r²SCAN single point, 2 runs: 56 s (30 atoms, 99 k-points, cell with vacuum) and 81 s (20 atoms, 588 k-points) on 4 vCPUs (AMD EPYC).", "r²SCAN single point, 7 runs: from 13 s (10 atoms, 1,053 k-points) to 2.1 min (60 atoms, 49 k-points, cell with vacuum) on 16 vCPUs (AMD EPYC), summing to 6.8 min.", "r²SCAN single point (10 atoms, 1,188 k-points): 60 s on 4 vCPUs (Intel Xeon 6975P-C).", "Together these used 6.4 vCPU-hours.", "These runs were for 5 cuts of its faces together."]}}